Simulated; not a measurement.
{"formula": "Ca2TiTaO6", "space_group": "P2_1/m", "property": "relaxed structure and formation energy", "method": {"name": "r²SCAN+U (U = 1.4 eV on Ti)", "program": "dft", "known_error": "On oxides and halides with a U in our tests, it missed measured formation enthalpies by 0.03 eV per atom and volumes by 1% on average. Its competing phases and elements may have used any of our builds. Put on one zero, their energies agreed within 0.13 meV per atom in nine of ten, but about one magnetic run in fifty ended in another state."}, "notes": ["A learned potential took the relaxation's first steps, and DFT finished it. No distortion of lower symmetry was looked for, except any that an order of spins or orbitals brings, so the crystal may be unstable against one.", "The values with spin–orbit coupling rest on a further run, with no atom moved and the spins started along c. All the others leave it out.", "The hull is built from a list of measured and predicted phases of these elements, in the same method. Most of those were relaxed by a learned potential and then loosely by DFT, which in a few left the potential's cell as it was.", "The energies of the metals with a U, and of O₂, F₂ and Cl₂, each have a shift that is fitted to measured formation enthalpies.", "A label such as Ca1 counts that element's sites, in the structure's order.", "The formation energy is relative to fcc Ca, Ti's fitted energy, bcc Ta and O₂'s fitted energy.", "Our list of phases has no other structure of this formula, so none was compared.", "The relaxed crystal is itself among the listed phases, one from the Materials Project.", "Its gap is called direct or indirect in the zone of the magnetic cell, which is twice as large as the crystal's primitive cell and folds its bands.", "In our tests on six oxides and oxyhalides of Ti or V with one d electron, the gap in r²SCAN with a U was 0.1 to 0.7 eV too narrow in three, but about 0.8 too wide in the three whose measured gaps are only 0.1 to 0.2 eV.", "r²SCAN+U can choose the wrong magnetic order, or give one to a crystal that really has none.", "A U can give moments to a compound with one d electron that really has none, as it does the metal SrVO₃, and VO₂, whose ions really pair."], "caution": "Some of these results are doubtful; see the notes after them.", "structure": {"cell": {"a": 5.478, "b": 7.697, "c": 5.656, "beta": 90.24}, "sites": [["Ca", "2e", 0.0143, 0.25, 0.4382], ["Ca", "2e", 0.4858, 0.25, 0.9547], ["Ti", "2a", 0, 0, 0], ["Ta", "2d", 0.5, 0, 0.5], ["O", "2e", 0.5974, 0.25, 0.5297], ["O", "2e", 0.9083, 0.25, 0.0253], ["O", "4f", 0.2117, 0.0489, 0.6964], ["O", "4f", 0.3058, 0.0507, 0.2136]], "relaxed_in": "r²SCAN+U (U = 1.4 eV on Ti)", "before_relaxation": {"source": "a calculated one from the Materials Project", "space_group": "P2_1/m", "cell": {"a": 5.477, "b": 7.823, "c": 5.635, "beta": 90.05}, "sites": [["Ca", "2e", 0.0118, 0.25, 0.4392], ["Ca", "2e", 0.4896, 0.25, 0.9567], ["Ti", "2a", 0, 0, 0], ["Ta", "2d", 0.5, 0, 0.5], ["O", "2e", 0.5879, 0.25, 0.5259], ["O", "2e", 0.9165, 0.25, 0.0234], ["O", "4f", 0.206, 0.044, 0.7044], ["O", "4f", 0.2982, 0.0459, 0.2095]]}}, "values": {"formation_energy_eV_per_atom": -3.393, "energy_above_hull_meV_per_atom": 0, "band_gap_eV": 0.89, "gap_is_direct": false, "least_direct_gap_eV": 0.98, "density_g_per_cm3": 5.64, "volume_Å3_per_atom": 11.92, "magnetic_order": "antiferromagnetic", "kind_of_order_is_decided_in_this_method": true, "net_moment_μB_per_formula_unit": 0.0, "formation_energy_with_spin_orbit_eV_per_atom": -3.392, "band_gap_with_spin_orbit_eV": 0.87, "dimensions_of_bonding": 3, "is_polar": false, "nearest_neighbours_Å": {"Ta–O": 1.97, "Ti–O": 1.99, "Ca–O": 2.34}, "neighbours": {"Ca1 and Ca2": "8 O at 2.34 to 2.75 Å [1 more O at 3.19 to 3.23 Å]", "Ti": "6 O (2 at 1.99, 2 at 2.10 and 2 at 2.11 Å) [TiO₆ octahedron]", "Ta": "6 O (4 at 1.97 and 2 at 2.00 Å) [TaO₆ octahedron]", "O1": "2 Ta at 2.00 Å (148° apart) and 2 Ca at 2.34 and 2.48 Å", "O2": "2 Ti at 1.99 Å (150° apart) and 2 Ca at 2.35 and 2.40 Å", "O3 and O4": "1 Ta at 1.97 Å, 1 Ti at 2.10 to 2.11 Å and 3 Ca at 2.34 to 2.75 Å"}, "shortest_distances_of_other_pairs_Å": {"Ca–Ti": 3.14, "Ca–Ta": 3.21, "Ca–Ca": 3.77, "Ti–Ti": 3.85, "Ta–Ta": 3.85, "Ti–Ta": 3.93}, "lowest_mixture_of_other_formulas": [{"formula": "Ca4Ta2O9", "space_group": "P2_1/c", "share_of_atoms": 0.375, "formation_energy_eV_per_atom": -3.431, "structure_is_from": "the Materials Project"}, {"formula": "CaTi2O4", "space_group": "Cmcm", "share_of_atoms": 0.35, "formation_energy_eV_per_atom": -3.281, "structure_is_from": "the Materials Project"}, {"formula": "Ca2Ta2O7", "space_group": "P2_1", "share_of_atoms": 0.275, "formation_energy_eV_per_atom": -3.422, "structure_is_by_analogy": true}], "energy_above_that_mixture_meV_per_atom": -17}, "notes_on_the_results": {"notes": ["Through its 8 O, Ca1 shares faces with 2 Ti, edges with 4 Ca and 4 Ta, and corners with 6 Ca and 2 Ti. Through its 8 O, Ca2 shares faces with 2 Ta, edges with 4 Ca and 4 Ti, and corners with 6 Ca and 2 Ta. Through its 6 O, Ti shares faces with 2 Ca, edges with 4 Ca, and corners with 2 Ca, 2 Ti (Ti–O–Ti 150°) and 4 Ta. Through its 6 O, Ta shares faces with 2 Ca, edges with 4 Ca, and corners with 2 Ca, 4 Ti and 2 Ta (Ta–O–Ta 148°).", "Occupations of the d shells' natural orbitals, out of 1 for each spin, with U = 1.4 eV on Ti: Ti, majority 0.95, 0.25, 0.19, 0.12 × 2 and minority 0.23, 0.18, 0.11 × 2, 0.08.", "The electrons with a U may settle in several states, and this is the lowest that a search found in this cell."]}, "run_times": {"relaxation_and_ground_state": ["r²SCAN+U single point, 3 runs (20 atoms): from 21 s (72 k-points, light settings) to 32 s (36 k-points, spin-polarised) on 4 vCPUs (AMD EPYC), summing to 75 s.", "r²SCAN+U single point, 22 runs: from 11 s (20 atoms, 72 k-points, spin-polarised, light settings) to 58 s (40 atoms, 90 k-points, spin-polarised) on 16 vCPUs (AMD EPYC), summing to 11 min.", "r²SCAN+U search for the lowest filling of the orbitals, 2 runs (spin-polarised, light settings): 70 s (40 atoms, 8 k-points) and 2.2 min (20 atoms, 12 k-points) on 4 vCPUs (AMD EPYC).", "r²SCAN+U relaxation, 3 runs (20 atoms): from 19 s (72 k-points, 6 steps) to 29 s (168 k-points, 5 steps) on 16 vCPUs (AMD EPYC), summing to 69 s.", "r²SCAN+U single point with band energies, 3 runs (40 atoms, spin-polarised): from 32 s (36 k-points, bands at 13 k-points) to 2.3 min (90 k-points, bands at 115 k-points) on 16 vCPUs (AMD EPYC), summing to 4.0 min.", "r²SCAN+U+SOC single point with band energies (40 atoms, 36 k-points, bands at 13 k-points): 8.0 min on 16 vCPUs (AMD EPYC).", "Together these used 6.6 vCPU-hours."]}}